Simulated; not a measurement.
{"formula": "La6FeGe2S14", "space_group": "P3", "property": "band gap", "method": {"name": "HSE06, without phonons or spin–orbit coupling", "program": "dft", "known_error": "In our tests on 44 magnetic insulators of 3d metals, HSE06 missed the measured gap, mostly an edge of absorption, by 0.7 eV on average, and was usually too wide."}, "notes": ["HSE06 can open a false gap in a magnetic chalcogenide, pnictide or intermetallic compound of V, Cr, Fe, Co or Ni that is really a metal, or make a real gap far too wide: in one of our tests three times the measured one.", "Excitations within a partly filled d shell can absorb light far below this gap.", "The remaining notes are on the crystal's structure and ground state.", "r²SCAN can choose the wrong magnetic order, or give one to a crystal that really has none."], "caution": "The crystal's structure or ground state is in some doubt; see the notes after the results.", "values": {"band_gap_eV": 2.6, "gap_type": "direct", "valence_top_at": "M", "conduction_bottom_at": "M", "least_direct_gap_eV": 2.6}, "structure": {"cell": {"a": 10.355, "c": 5.854}, "sites": [["La", "3d", 0.1264, 0.3551, 0], ["La", "3d", 0.356, 0.2306, 0.4972], ["Fe", "1a", 0, 0, 0.7313], ["Ge", "1b", "1/3", "2/3", 0.585], ["Ge", "1c", "2/3", "1/3", 0.0785], ["S", "1b", "1/3", "2/3", 0.2126], ["S", "1c", "2/3", "1/3", 0.7066], ["S", "3d", 0.0837, 0.2403, 0.4973], ["S", "3d", 0.1075, 0.5853, 0.732], ["S", "3d", 0.2403, 0.1541, 0.9681], ["S", "3d", 0.5207, 0.1079, 0.2267]], "relaxed_in": "r²SCAN", "starting_structure": "a guess, made by putting other elements into another crystal's structure, and relaxing or resizing it with learned potentials"}, "ground_state": {"method": "r²SCAN", "program": "dft", "energy_above_hull_meV_per_atom": 0, "band_gap_eV": 0.82, "magnetic_order": "ferromagnetic", "kind_of_order_is_decided_in_this_method": false}, "notes_on_the_results": {"notes": ["Both edges belong to the minority spin.", "The remaining notes are on the crystal's structure and ground state.", "The magnetic order is undecided, since the lowest states are too close to rank with confidence.", "A distortion to a lower symmetry strains the crystal by up to 0.5% and shifts atoms by up to 0.04 Å, which is averaged out in the structure that is given."]}, "run_times": {"this_property": ["HSE06 single point with band energies (23 atoms, 12 k-points, bands at 7 k-points, spin-polarised): 4.8 min on 16 vCPUs (AMD EPYC)."]}}